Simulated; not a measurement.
{"formula": "La5Ir2Pt", "space_group": "Cmcm", "property": "orbital make-up of the electronic states", "method": {"name": "r²SCAN, with Löwdin's projections of the states", "program": "our DFT code", "known_error": "In our tests on 61 crystals, our DFT code and VASP agreed within 0.05 eV on a centre and 1 point on a share nine times in ten, but another choice of orbitals often changes a share by 10 to 60% of itself, and typically moves a centre by 0.1 eV, or by 0.3 for an early metal's d and 0.7 for a metal's p."}, "notes": ["Our DFT code projects the states on free atoms' orbitals, made orthogonal by Löwdin's method, and our own script averages over energy, so counts and shares are approximate.", "A shell's centre is the mean energy of the middle 80% of its filled states, over all its element's atoms, and its marks are the means around their 10% and 90% points. Its count includes its share of the bonds, so a formally empty shell has one too.", "Energies are from the Fermi level, and states are counted down to −12 eV, or −17 for La 5d. A shell may have gaps between its marks, so its centre is a mean and needn't be a level. Weight in a distant band can pull a mark far out, and the centre too.", "Densities of states are of both spins, and are converged to about 5%, except beside narrow peaks and in dips. Those at the Fermi level are averaged over about 0.1 eV, so beside a steep edge they take in its tail.", "The rest of the states lies in shells that aren't named, such as most elements' outer s, or in no orbital, as between the atoms. Most metals' empty p shells aren't projected on, so their neighbours' counts and shares take in part of that weight.", "The d shell of La is wide enough to take in part of the neighbours' states, so its weight in the filled states and at the Fermi level can be too high.", "The f shell of La is empty in the free atom, so its count is mixed in from other states, and its weight in the filled states and at the Fermi level depends much on the projection.", "These states are calculated without spin–orbit coupling, which would split Ir 5d and Pt 5d."], "values": {"filled_shells": {"La 5d": {"electrons_per_atom": 2.0, "centre_eV": -2.31, "lower_mark_eV": -4.0, "upper_mark_eV": -0.3}, "La 4f": {"electrons_per_atom": 0.2, "centre_eV": -2.5, "lower_mark_eV": -3.7, "upper_mark_eV": -0.4}, "Ir 5d": {"electrons_per_atom": 8.0, "centre_eV": -2.84, "lower_mark_eV": -3.5, "upper_mark_eV": -2.4}, "Pt 5d": {"electrons_per_atom": 8.9, "centre_eV": -3.81, "lower_mark_eV": -4.1, "upper_mark_eV": -3.1}}, "states_at_the_fermi_level_per_eV_per_atom": 0.64, "mean_states_per_eV_per_atom_in_ranges_from_the_fermi_level": {"−1.5 to 0 eV": 0.58, "−0.3 to 0 eV": 0.63, "0 to 0.3 eV": 0.82, "0 to 1.5 eV": 1.32}, "shares_at_the_fermi_level_percent": {"La 5d": 67, "La 4f": 6, "Ir 5d": 4, "Pt 5d": 1, "the rest": 22}, "states_at_the_fermi_level_per_eV_per_atom_of_its_element": {"La 5d": 0.68, "La 4f": 0.059, "Ir 5d": 0.094, "Pt 5d": 0.06}}, "structure": {"cell": {"a": 5.758, "b": 13.413, "c": 14.252}, "sites": [["La", "4c", 0, 0.2418, 0.25], ["La", "8f", 0, 0.0527, 0.6152], ["La", "8f", 0, 0.3313, 0.5637], ["Ir", "8f", 0, 0.1476, 0.0591], ["Pt", "4c", 0, 0.7816, 0.25]], "relaxed_in": "r²SCAN", "starting_structure": "a calculated one from the Alexandria database"}, "ground_state": {"method": "r²SCAN", "program": "our DFT code", "energy_above_hull_meV_per_atom": 71, "magnetic_order": "none"}, "notes_on_the_results": {"notes": ["Within 1.5 eV of the Fermi level the density of states, per eV and atom and averaged over about 0.1 eV, is highest (1.69) at +0.85 eV. Within 1.5 eV of the Fermi level it is lowest (0.13) at the lower end of that range."]}, "run_times": {"this_property": ["Our DFT code, r²SCAN single point with density of states (16 atoms, 147 k-points, 845-point k-mesh for the density of states): 3.5 min on 16 vCPUs (Intel Xeon)."]}}